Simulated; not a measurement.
{"formula": "Rb4HfO4", "space_group": "P-1", "property": "Bader charges", "method": {"name": "r²SCAN, with Bader's analysis of the density", "program": "our DFT code", "known_error": "In our tests on over 100 crystals, our DFT code's and VASP's mean charges of an element differed by 0.01 e in the median, and by about 0.3 e at most, in perchlorates, where our DFT code's match a calculation with all the electrons."}, "notes": ["A Bader charge is not an oxidation state: in a salt it's usually smaller, and in an alloy it also counts how the atoms share the space.", "Our own script averages the atoms' charges, and gives any maximum of the density on a bond between two like atoms of a non-metal or metalloid to those atoms.", "The values leave out spin–orbit coupling.", "The remaining notes are on the crystal's structure and ground state.", "The gap in r²SCAN is typically 20 to 30% too narrow, by our tests."], "values": {"mean_charges_e": {"Rb": 0.82, "Hf": 2.42, "O": -1.43}, "mean_basin_volumes_Å3": {"Rb": 27.0, "Hf": 13.5, "O": 20.4}}, "structure": {"cell": {"a": 6.821, "b": 6.824, "c": 10.166, "alpha": 71.69, "beta": 79.36, "gamma": 66.41}, "sites": [["Rb", "2i", 0.2159, 0.4642, 0.1207], ["Rb", "2i", 0.2367, 0.262, 0.5298], ["Rb", "2i", 0.2606, 0.9089, 0.3356], ["Rb", "2i", 0.2756, 0.0105, 0.9424], ["Hf", "2i", 0.2766, 0.6551, 0.7462], ["O", "2i", 0.0457, 0.7939, 0.872], ["O", "2i", 0.1374, 0.6611, 0.5918], ["O", "2i", 0.4469, 0.3539, 0.8511], ["O", "2i", 0.4602, 0.8317, 0.6898]], "relaxed_in": "r²SCAN", "starting_structure": "a calculated one from the Open Quantum Materials Database"}, "ground_state": {"method": "r²SCAN", "program": "our DFT code", "energy_above_hull_meV_per_atom": 0, "magnetic_order": "none"}, "run_times": {"this_property": ["Our DFT code, r²SCAN single point with Bader charges (18 atoms, 120 k-points): 17 s on 16 vCPUs (AMD EPYC)."]}}